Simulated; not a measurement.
{"formula": "Zr2CuSb", "space_group": "P2_1/m", "property": "electric field gradients and quadrupole couplings", "method": {"name": "r²SCAN", "program": "dft", "known_error": "In our tests on 74 crystals, 83 quadrupole couplings of various elements lay typically 10% from the measured ones, and within 25% four times in five, though small ones can be far off."}, "notes": ["The gradients are for atoms at rest. Vzz is the tensor's principal value of largest size. A coupling is the size of eQVzz/h, for the isotope's tabulated quadrupole moment Q (Stone, IAEA, INDC(NDS)-0833, 2021). A site's number counts its element's sites in the structure's order.", "Spin–orbit coupling is left out, which can move the gradients at and beside Sb. In our tests it moved some heavy elements' by next to nothing, and Bi's in Bi₂Se₃ by over half."], "caution": "Some of these results are doubtful; see the notes after them.", "structure": {"cell": {"a": 5.622, "b": 3.892, "c": 7.893, "beta": 110.84}, "sites": [["Zr", "2e", 0.1879, 0.25, 0.437], ["Zr", "2e", 0.2149, 0.25, 0.9174], ["Cu", "2e", 0.6658, 0.25, 0.289], ["Sb", "2e", 0.6574, 0.25, 0.7847]], "relaxed_in": "r²SCAN", "starting_structure": "a calculated one from the Alexandria database"}, "values": {"sites": {"Zr1": {"Vzz_1e21_V_per_m2": 1.6, "asymmetry": 0.85, "isotope": "91Zr", "quadrupole_coupling_size_MHz": 6.82, "highest_NQR_line_MHz": 1.85}, "Zr2": {"Vzz_1e21_V_per_m2": 1.86, "asymmetry": 0.37, "isotope": "91Zr", "quadrupole_coupling_size_MHz": 7.91, "highest_NQR_line_MHz": 2.31}, "Cu": {"Vzz_1e21_V_per_m2": -2.61, "asymmetry": 0.69, "Vzz_axis": "at 74° to its shortest bond (to Sb)", "isotope": "63Cu", "quadrupole_coupling_size_MHz": 13.9, "highest_NQR_line_MHz": 7.46}, "Sb": {"Vzz_1e21_V_per_m2": -2.8, "asymmetry": 0.31, "isotope": "121Sb", "quadrupole_coupling_size_MHz": 36.7, "highest_NQR_line_MHz": 10.8}}}, "ground_state": {"method": "r²SCAN", "program": "dft", "energy_above_hull_meV_per_atom": 71, "magnetic_order": "none"}, "notes_on_the_results": {"notes": ["By Löwdin's projections, Cu's d orbitals hold 9.64 electrons, and dxy + dx²−y² − (dxz + dyz)/2 − dz² is −0.01, with z along the axis of Vzz. These counts move charge from anions to cations, so they compare only between sites with like neighbours, and to about 0.03 electron. A positive imbalance makes Vzz more positive, but uneven p orbitals, which aren't counted, often outweigh it.", "At Zr1, Zr2 and Sb, a coarser mesh of k-points may change the gradient by up to a quarter, or by 0.04 × 10²¹ V/m² where it is small.", "Where the asymmetry is near 1, Vzz's sign and axis say little."]}, "run_times": {"this_property": ["r²SCAN single point with electric field gradients, 2 runs (8 atoms): 17 s (1,120 k-points) and 22 s (2,464 k-points) on 16 vCPUs (AMD EPYC).", "r²SCAN single point (8 atoms, 560 k-points): 13 s on 16 vCPUs (AMD EPYC).", "Together these used 14 vCPU-minutes."]}}